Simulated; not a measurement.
{"formula": "LiCe2ScS5", "space_group": "Cmc2_1", "property": "effective masses", "method": {"name": "r²SCAN without spin–orbit coupling or phonons, as the bare bands' conductivity masses, averaged over each edge's carriers at 300 K", "program": "The DFT code and BoltzTraP2 26.3.1", "known_error": "We have no test on magnets or on bands as narrow as its holes', whose masses depend strongly on the functional, and whose real carriers often hop as small polarons."}, "notes": ["A carrier's mass is the harmonic mean over directions.", "The distance to the next band is the least at one k-point, among the states within 0.1 eV of the edge.", "The masses are averaged over magnetic domains.", "A density-of-states mass is that of one band with both spins which would hold as many carriers.", "The moments are held in their order, which a real crystal may have lost at 300 K. Another order, even of nearly the same energy, can halve or double a heavy mass.", "Values are capped at 50 mₑ. A heavier mass is only rough, and the interpolation's noise can make it far too light.", "Coordinates of k are in the reciprocal axes of the conventional cell.", "The remaining notes are on the crystal's structure and ground state.", "r²SCAN leaves the 4f electron of trivalent Ce at the Fermi level, which can make an insulator a metal. A partly filled 4f shell has several states in r²SCAN, and a calculation can end in one that is up to 0.1 eV per atom above the lowest.", "Beside the open 4f shell of trivalent Ce, Eu or Yb, the gap in r²SCAN usually opens at the 4f levels, and was 4 to 8 times too narrow in our tests on five oxides.", "r²SCAN can choose the wrong magnetic order, or give one to a crystal that really has none."], "caution": "Some of these results are doubtful; see the notes after them.", "structure": {"cell": {"a": 3.944, "b": 16.322, "c": 11.741}, "sites": [["Li", "4a", 0, 0.0423, 0], ["Ce", "4a", 0, 0.3704, 0.1637], ["Ce", "4a", 0, 0.3937, 0.7815], ["Sc", "4a", 0, 0.3004, 0.4564], ["S", "4a", 0, 0.0033, 0.6868], ["S", "4a", 0, 0.1414, 0.4658], ["S", "4a", 0, 0.1904, 0.104], ["S", "4a", 0, 0.2162, 0.8065], ["S", "4a", 0, 0.4463, 0.4019]], "relaxed_in": "r²SCAN", "starting_structure": "a calculated one from the Alexandria database"}, "values": {"electron_mass_mₑ": 0.73, "electron_masses_by_direction_mₑ": {"along a": 0.5, "along c": 0.69, "along b": 1.5}, "electron_density_of_states_mass_mₑ": 0.54, "effective_density_of_conduction_states_at_300_K_per_cm3": 1e+19, "conduction_bottom_at": "zone-boundary point k = (0, 1, 0)", "distance_to_the_next_conduction_band_of_its_spin_eV": 0.44, "distance_to_the_conduction_bottom_of_the_other_spin_eV": 0.05, "hole_mass_mₑ": 26, "hole_masses_by_direction_mₑ": {"along a": 14, "along c": 27, "along b": "over 50"}, "hole_density_of_states_mass_mₑ": 8.5, "effective_density_of_valence_states_at_300_K_per_cm3": 6.2e+20, "valence_top_at": "near k = (0.04, 0.58, 0)", "distance_to_the_next_valence_band_of_its_spin_eV": 0.0, "distance_to_the_valence_top_of_the_other_spin_eV": 0.99}, "ground_state": {"method": "r²SCAN", "program": "dft", "energy_above_hull_meV_per_atom": 51, "magnetic_order": "ferromagnetic", "kind_of_order_is_decided_in_this_method": false}, "notes_on_the_results": {"notes": ["The valence band comes within 0.02 eV of its top at the zone-boundary point k = (0, 1, 0) too.", "Holes, whose edge lies at a point near k = (0.04, 0.58, 0): 13.9 mₑ along a, 27.4 along c and 110 along b, with a harmonic mean of 25.5. Their band comes within 0.02 eV of that edge at the zone-boundary point k = (0, 1, 0), where the gap counts as direct. Their density-of-states mass, that of one band with both spins which would hold as many carriers as all their valleys do, is 8.48 mₑ. At the edge's own wavevector, the next band of its spin lies 0.05 eV lower. Among the states within 0.1 eV of the edge, that vertical distance falls to zero. The other spin's edge lies about 0.99 eV lower.", "HSE06 puts the valence top at Γ, so the holes' masses may differ from these.", "The gap of these bands, 0.17 eV, is well under HSE06's, 1.58, so their edges may be other states than the real ones, or have other shapes.", "The conduction band may be cerium's 4f, which r²SCAN misplaces.", "The remaining notes are on the crystal's structure and ground state.", "The magnetic order is undecided, since the lowest states are too close to rank with confidence.", "A distortion to a lower symmetry shifts atoms by up to 0.02 Å, which is averaged out in the structure that is given."]}, "run_times": {"this_property": ["r²SCAN single point with band energies, 6 runs (18 atoms, 112 k-points, spin-polarised): from 4.0 min (bands at 1 k-point) to 7.3 min (bands at 320 k-points) on 16 vCPUs (AMD EPYC), summing to 32 min.", "BoltzTraP2, band interpolation and Boltzmann transport (18 atoms, 7 bands, 327 irreducible k-points): 5 s on 4 vCPUs (AMD EPYC).", "Together these used 8.6 vCPU-hours."]}}